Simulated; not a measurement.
{"formula": "Ra4CmIr3O12", "space_group": "C2/m", "property": "electric field gradients and quadrupole couplings", "method": {"name": "r²SCAN", "program": "dft", "known_error": "These runs use the DFT code's usual PAW data, as the ground state did."}, "notes": ["The gradients are for atoms at rest. Vzz is the tensor's principal value of largest size. A coupling is the size of eQVzz/h, for the isotope's tabulated quadrupole moment Q (Stone, IAEA, INDC(NDS)-0833, 2021). A site's number counts its element's sites in the structure's order.", "Spin–orbit coupling is left out, which can move the gradients at and beside Cm and Ir. In our tests it moved some heavy elements' by next to nothing, and Bi's in Bi₂Se₃ by over half.", "We haven't compared a gradient at Ra1 and Ra2 with measurement, so the known error doesn't cover it.", "The gradients are those of the magnetic state, whose order, uneven filling of the orbitals or slight distortion can give a site a gradient or an asymmetry that the structure's symmetry forbids. Where it makes a site's atoms differ, the largest is given. An NQR line leaves out the hyperfine field of that order, which would split it.", "The gradient at Ir depends on how its open d shell is filled, which spin–orbit coupling, left out here, can change. In our tests on four salts of Fe with nearly degenerate d orbitals, the splittings were mostly 1.6 to 3 times too large.", "The remaining notes are on the crystal's structure and ground state.", "Nearly all the compounds of Cm and Ra from which the hull is built are copies of like elements' compounds, so a missing competing phase is likelier than usual.", "Without a U, r²SCAN can turn an insulating oxide or halide with moments into a metal.", "The magnetic orders were compared without spin–orbit coupling, which is strong on Ir, and can change which is lowest.", "r²SCAN can give a metal moments that are too large, or that the real one lacks, and can choose the wrong order."], "caution": "Some of these results are doubtful; see the notes after them.", "values": {"sites": {"Ra1": {"Vzz_1e21_V_per_m2": 11.6, "asymmetry": 0.4}, "Ra2": {"Vzz_1e21_V_per_m2": 5.92, "asymmetry": 0.73}, "Cm": {"Vzz_1e21_V_per_m2": null}, "Ir1": {"Vzz_1e21_V_per_m2": 29.8, "asymmetry": 0.09, "Vzz_axis": "at 51° to its shortest bond (to O)", "isotope": "191Ir", "quadrupole_coupling_size_MHz": 588, "highest_NQR_line_MHz": 294}, "Ir2": {"Vzz_1e21_V_per_m2": 13.1, "asymmetry": 0.98, "isotope": "191Ir", "quadrupole_coupling_size_MHz": 258, "highest_NQR_line_MHz": 148}, "O1": {"Vzz_1e21_V_per_m2": 7.5, "asymmetry": 0.3, "isotope": "17O", "quadrupole_coupling_size_MHz": 4.64, "highest_NQR_line_MHz": 1.37}, "O2": {"Vzz_1e21_V_per_m2": -8.64, "asymmetry": 0.12, "isotope": "17O", "quadrupole_coupling_size_MHz": 5.35, "highest_NQR_line_MHz": 1.6}, "O3": {"Vzz_1e21_V_per_m2": 8.25, "asymmetry": 0.16, "isotope": "17O", "quadrupole_coupling_size_MHz": 5.11, "highest_NQR_line_MHz": 1.52}, "O4": {"Vzz_1e21_V_per_m2": -9.98, "asymmetry": 0.09, "isotope": "17O", "quadrupole_coupling_size_MHz": 6.18, "highest_NQR_line_MHz": 1.85}}}, "structure": {"cell": {"a": 10.371, "b": 6.034, "c": 10.479, "beta": 109.45}, "sites": [["Ra", "4i", 0.1293, 0, 0.3896], ["Ra", "4i", 0.2856, 0, 0.8557], ["Cm", "2a", 0, 0, 0], ["Ir", "2d", 0, 0.5, 0.5], ["Ir", "4i", 0.4146, 0, 0.2431], ["O", "4i", 0.2226, 0, 0.1326], ["O", "4i", 0.3888, 0, 0.6269], ["O", "8j", 0.0455, 0.2668, 0.8685], ["O", "8j", 0.1171, 0.2671, 0.6267]], "relaxed_in": "r²SCAN", "starting_structure": "a guess, made by putting other elements into another crystal's structure, with its cell estimated from like compounds, by learned potentials and a fit to DFT's volumes"}, "ground_state": {"method": "r²SCAN", "program": "dft", "energy_above_hull_meV_per_atom": 0, "magnetic_order": "antiferromagnetic"}, "notes_on_the_results": {"notes": ["In 10²¹ V/m², Vzz comes out as +2.78 (asymmetry 0.44) at Cm. That isn't given as a value, since the f shell may be partly filled, and this calculation can't be relied on for which of its orbitals are filled.", "By Löwdin's projections in the DFT code, Ir1's d orbitals hold 7.11 electrons, and dxy + dx²−y² − (dxz + dyz)/2 − dz² is +0.47, with z along the axis of Vzz; Ir2's d orbitals hold 6.95 electrons, and dxy + dx²−y² − (dxz + dyz)/2 − dz² is +0.20, with z along the axis of Vzz. These counts move charge from anions to cations, so they compare only between sites with like neighbours, and to about 0.03 electron. A positive imbalance makes Vzz more positive, but uneven p orbitals, which aren't counted, often outweigh it.", "The gradient at Ir1 and Ir2 is less sure than the known error says.", "At Ra1, Ra2, O1, O2, O3 and O4, a coarser mesh of k-points may change the gradient by up to a quarter, or by 0.04 × 10²¹ V/m² where it is small.", "Where the asymmetry is near 1, Vzz's sign and axis say little.", "The remaining notes are on the crystal's structure and ground state.", "The crystal's structure is within 0.1 Å of space group R-3m.", "The ground state's Fermi level lies about 0.3 eV below a gap of about 0.3 eV, with 4 holes between them for every 40 atoms.", "We don't give the band gap with spin–orbit coupling, which is in doubt."]}, "run_times": {"this_property": ["r²SCAN single point with electric field gradients (40 atoms, 200 k-points, spin-polarised): 3.0 min on 16 vCPUs (Intel Xeon).", "r²SCAN single point with electric field gradients on a coarser k-mesh as a check (40 atoms, 96 k-points, spin-polarised): 3.5 min on 16 vCPUs (Intel Xeon).", "r²SCAN single point (40 atoms, 162 k-points, spin-polarised): 3.2 min on 16 vCPUs (AMD EPYC).", "Together these used 2.6 vCPU-hours."]}}